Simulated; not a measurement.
{"formula": "Ca2Cu4Al5", "space_group": "Fmmm", "property": "Bader charges", "method": {"name": "r²SCAN, with Bader's analysis of the density", "program": "our DFT code", "known_error": "In our tests on over 100 crystals, our DFT code's and VASP's mean charges of an element differed by 0.01 e in the median, and by about 0.3 e at most, in perchlorates, where our DFT code's match a calculation with all the electrons."}, "notes": ["Sites are numbered by element in the order of the structure's list, and are given only where an element's atoms differ by 0.05 e or more.", "A Bader charge is not an oxidation state: in a salt it's usually smaller, and in an alloy it also counts how the atoms share the space.", "Our own script averages the atoms' charges, and gives any maximum of the density on a bond between two like atoms of a non-metal or metalloid to those atoms.", "Electrons between the atoms, as in an electride, count as an atom's unless the density has a maximum there."], "values": {"mean_charges_e": {"Ca": 1.37, "Cu": -1.66, "Al": 0.77}, "charges_of_unlike_sites_e": {"Al1": 0.74, "Al2": 0.58, "Al3": 0.99}, "mean_basin_volumes_Å3": {"Ca": 14.1, "Cu": 23.7, "Al": 14.5}}, "structure": {"cell": {"a": 5.309, "b": 9.347, "c": 15.757}, "sites": [["Ca", "8i", 0, 0, 0.3682], ["Cu", "16m", 0, 0.1615, 0.1285], ["Al", "4a", 0, 0, 0], ["Al", "8e", 0.25, 0.25, 0], ["Al", "8f", 0.25, 0.25, 0.25]], "relaxed_in": "r²SCAN", "starting_structure": "a calculated one from the Alexandria database"}, "ground_state": {"method": "r²SCAN", "program": "our DFT code", "energy_above_hull_meV_per_atom": 84, "magnetic_order": "none"}, "run_times": {"this_property": ["Our DFT code, r²SCAN single point with Bader charges (11 atoms, 480 k-points): 35 s on 4 vCPUs (AMD EPYC)."]}}